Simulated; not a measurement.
{"material": "ZrAg on H-terminated diamond(001)", "family": "contacts to diamond", "design": {"semiconductor": "diamond", "face": "(001)", "contact": "ZrAg", "termination": "H"}, "name": "ZrAg on H-terminated diamond(001)", "semiconductor": "diamond", "semiconductor_face": "(001)", "contact": "ZrAg", "contact_structure": "relaxed from COD 1509569", "contact_space_group": "P4/nmm", "spin": "none, so any magnetic order is left out", "terminating_element": "H", "segregated_element": null, "method": "Periodic cells of alternating semiconductor and contact, each with two interfaces and its own orientation of the contact, which takes the strain. The learned potential PET-MAD chose each cell's endings and arrangement. Our DFT code then relaxed all but the semiconductor's middle in r²SCAN (PAW, 480 eV). A barrier joins r²SCAN's Fermi level to the bulk's HSE06 band edges through the electrostatic potential in that middle, with spin–orbit coupling in the valence edge. It and the interface energy are means of the cell's two interfaces. The interface energy is against the bulk semiconductor and the strained contact, whose strain energy is the learned potential's, at the chemical potentials given, which are in the middle of any range that is left free, and against the pure element for any added atoms. That with no reservoir has each cell at the potentials that favour it least, of those that the two crystals allow. A relaxation has settled once its forces are under 0.12 eV/Å and the next step promises under 0.03 eV, or once they are under 0.35 eV/Å and two steps have gained under 0.03 eV.", "check_against_measurements": {"summary": "This method failed its comparison with measurements on such contacts. Against published hole barriers of 38 contacts on bare or terminated diamond, it was 0.62 eV off (root mean square), and 0.31 eV too high on average. The difference between two contacts or terminations was 0.66 eV off, which ties with the 0.67 eV of predicting none. Compounds and interface energies are unchecked. That comparison came before terminated faces were made to keep their order, and a rerun of most of those cases was no better. The calculated gap is 5.30 eV, against a measured 5.47 (as quoted by Baumann and Nemanich, Journal of Applied Physics 83, 2072, 1998). So these values are this method's, and aren't known to be a real contact's.", "properties": {}}, "notes": ["with one cell, the barrier is that of the arrangement found, and another search could give a different one", "every interface is clean and at 0 K; the search lets the outer 3 to 4 Å of each crystal mix, which for a reactive metal can take up most or all of the contact, as that may be only 11 Å thick", "the search is short and can miss the lowest arrangement, and the barriers have no image lowering or band bending", "the k-mesh is shifted to leave out the zone's centre, so states at a band's very edge aren't sampled; a negative barrier means that the Fermi level lies in the band, and its size is rough", "VASP supplied the band edges' small steps from the k-mesh to the true extrema, and the spin–orbit shift", "each face has one terminating atom for each of its outer atoms, and the search favoured arrangements that keep that layer on it under the contact"], "caution": "Some of these results are doubtful; see the notes after them.", "electron_barrier_eV": 4.84, "hole_barrier_eV": 0.45, "hse06_band_gap_eV": 5.3, "interface_energy_J_per_m2": 1.44, "interface_energy_with_no_reservoir_J_per_m2": 1.44, "values_are": "means over the cells", "cells_without_a_result": 0, "barrier_standard_error_eV": 0.14, "barrier_standard_error_is": "from the 0.14 eV by which such a contact's cells usually scatter", "chemical_potentials_against_the_elements_eV": {"C": 0.0, "Zr": -0.13, "Ag": -0.13}, "cells": [{"contact_face": "(001)", "contact_strains_percent": [2.4, 2.4], "area_angstrom2": 25.4, "formula": "C88H8Ag8Zr8", "electron_barrier_eV": 4.84, "hole_barrier_eV": 0.45, "interface_energy_J_per_m2": 1.44, "k_mesh": [6, 6, 1], "largest_force_eV_per_angstrom": 0.175, "relaxation_settled": true, "thickest_mixed_layer_angstrom": 0.0, "contact_atoms": 16, "contact_atoms_over_3.6_angstrom_from_the_semiconductors": 16, "structure_from_the_learned_potential": {"lattice_angstrom": [[5.035, 0.0, 0.0], [0.0, 5.035, 0.0], [-1.185, -1.653, 36.911]], "species": ["Zr", "Zr", "Ag", "Ag", "H", "H", "H", "H", "C", "C", "C", "C", "C", "C", "C", "C", "C", "C", "C", "C", "C", "C", "C", "C", "C", "C", "C", "C", "C", "C", "C", "C", "C", "C", "C", "C", "C", "C", "C", "C", "C", "C", "C", "C", "C", "C", "C", "C", "C", "C", "C", "C", "C", "C", "C", "C", "C", "C", "C", "C", "C", "C", "C", "C", "C", "C", "C", "C", "C", "C", "C", "C", "C", "C", "C", "C", "C", "C", "C", "C", "C", "C", "C", "C", "C", "C", "C", "C", "C", "C", "C", "C", "C", "C", "C", "C", "H", "H", "H", "H", "Ag", "Ag", "Zr", "Zr", "Zr", "Zr", "Ag", "Ag", "Ag", "Ag", "Zr", "Zr"], "cartesian_positions_angstrom": [[2.506, 1.648, -14.756], [5.023, 4.147, -14.756], [2.505, 4.193, -13.222], [5.022, 1.613, -13.217], [5.042, 3.745, -10.727], [2.517, 1.282, -10.724], [2.512, 3.745, -10.719], [5.038, 1.266, -10.722], [5.038, 3.315, -9.719], [2.52, 1.703, -9.714], [2.512, 3.315, -9.709], [5.034, 1.701, -9.714], [1.259, 1.352, -8.906], [1.255, 3.681, -8.904], [3.777, 3.669, -8.91], [3.778, 1.34, -8.905], [1.256, -0.001, -8.094], [3.775, -0.015, -8.097], [1.256, 2.515, -7.912], [3.776, 2.507, -7.918], [2.517, -0.002, -7.168], [5.034, -0.002, -7.166], [2.518, 2.513, -7.065], [5.03, 2.517, -7.063], [2.516, 3.788, -6.228], [2.516, 1.239, -6.227], [5.035, 3.791, -6.225], [5.036, 1.242, -6.224], [1.258, 3.792, -5.338], [3.773, 1.241, -5.341], [3.775, 3.792, -5.34], [1.261, 1.244, -5.335], [3.777, 2.516, -4.459], [1.258, 2.519, -4.454], [3.776, -0.001, -4.443], [1.26, 5.035, -4.442], [2.518, 2.518, -3.561], [2.518, 0.0, -3.561], [0.0, 2.518, -3.561], [0.0, 0.0, -3.561], [2.518, 3.777, -2.67], [2.518, 1.259, -2.67], [0.0, 3.777, -2.67], [0.0, 1.259, -2.67], [3.777, 1.259, -1.78], [3.777, 3.777, -1.78], [1.259, 1.259, -1.78], [1.259, 3.777, -1.78], [3.777, 2.518, -0.89], [3.777, 5.036, -0.89], [1.259, 2.518, -0.89], [1.259, 5.036, -0.89], [0.0, 0.0, 0.0], [0.0, 2.518, 0.0], [2.518, 0.0, 0.0], [2.518, 2.518, 0.0], [0.0, 1.259, 0.89], [0.0, 3.777, 0.89], [2.518, 1.259, 0.89], [2.518, 3.777, 0.89], [1.259, 3.777, 1.78], [1.259, 1.259, 1.78], [3.777, 3.777, 1.78], [3.777, 1.259, 1.78], [1.259, 0.0, 2.67], [1.259, 2.518, 2.67], [3.777, 0.0, 2.67], [3.777, 2.518, 2.67], [2.518, 2.518, 3.561], [2.518, 0.0, 3.561], [5.036, 2.518, 3.561], [5.036, 0.0, 3.561], [2.514, 1.246, 4.451], [0.002, 1.245, 4.45], [-0.002, 3.79, 4.449], [2.518, 3.789, 4.45], [3.776, 1.245, 5.337], [1.257, 1.247, 5.344], [3.776, 3.793, 5.338], [1.257, 3.791, 5.336], [1.256, 2.521, 6.179], [3.774, 2.519, 6.173], [1.256, 5.034, 6.282], [3.775, 5.036, 6.28], [2.517, 2.52, 7.024], [-0.005, 2.52, 7.025], [2.516, 5.036, 7.206], [-0.003, 5.034, 7.208], [-0.005, 1.356, 8.014], [2.516, 3.682, 8.015], [2.518, 1.355, 8.012], [-0.004, 3.682, 8.018], [1.258, 1.708, 8.82], [3.774, 3.324, 8.826], [3.773, 1.712, 8.823], [1.257, 3.323, 8.823], [3.774, 3.76, 9.832], [3.773, 1.283, 9.833], [1.256, 1.284, 9.831], [1.257, 3.75, 9.832], [3.835, 2.498, 12.307], [1.314, 5.02, 12.317], [3.832, 5.013, 13.833], [1.316, 2.498, 13.834], [3.836, 2.497, 15.7], [1.318, 5.017, 15.707], [3.836, 5.016, 17.266], [1.319, 2.505, 17.265], [3.837, 2.497, 18.724], [1.319, 5.024, 18.726], [3.837, 5.012, 20.285], [1.319, 2.503, 20.282]]}, "structure_relaxed_in_r2scan": {"lattice_angstrom": [[5.035, 0.0, 0.0], [0.0, 5.035, 0.0], [-1.173, -1.637, 37.152]], "species": ["Zr", "Zr", "Ag", "Ag", "H", "H", "H", "H", "C", "C", "C", "C", "C", "C", "C", "C", "C", "C", "C", "C", "C", "C", "C", "C", "C", "C", "C", "C", "C", "C", "C", "C", "C", "C", "C", "C", "C", "C", "C", "C", "C", "C", "C", "C", "C", "C", "C", "C", "C", "C", "C", "C", "C", "C", "C", "C", "C", "C", "C", "C", "C", "C", "C", "C", "C", "C", "C", "C", "C", "C", "C", "C", "C", "C", "C", "C", "C", "C", "C", "C", "C", "C", "C", "C", "C", "C", "C", "C", "C", "C", "C", "C", "C", "C", "C", "C", "H", "H", "H", "H", "Ag", "Ag", "Zr", "Zr", "Zr", "Zr", "Ag", "Ag", "Ag", "Ag", "Zr", "Zr"], "cartesian_positions_angstrom": [[2.489, 1.624, -14.944], [5.007, 4.128, -14.945], [2.489, 4.158, -13.37], [5.007, 1.593, -13.372], [5.035, 3.764, -10.735], [2.519, 1.293, -10.733], [2.516, 3.767, -10.725], [5.034, 1.278, -10.723], [5.034, 3.338, -9.726], [2.519, 1.716, -9.723], [2.517, 3.335, -9.716], [5.034, 1.717, -9.718], [1.259, 1.357, -8.915], [1.257, 3.693, -8.912], [3.776, 3.695, -8.913], [3.778, 1.357, -8.911], [1.255, 0.008, -8.106], [3.774, 0.008, -8.105], [1.259, 2.524, -7.922], [3.779, 2.527, -7.922], [2.514, 0.005, -7.179], [5.032, 0.007, -7.177], [2.519, 2.524, -7.073], [5.037, 2.524, -7.069], [2.516, 3.797, -6.233], [2.518, 1.251, -6.232], [5.037, 3.797, -6.229], [5.038, 1.251, -6.23], [1.261, 3.794, -5.341], [3.777, 1.249, -5.342], [3.774, 3.795, -5.345], [1.26, 1.249, -5.341], [3.777, 2.523, -4.456], [1.259, 2.521, -4.456], [3.777, 0.003, -4.447], [1.259, 5.039, -4.447], [2.518, 2.518, -3.561], [2.518, 0.0, -3.561], [0.0, 2.518, -3.561], [0.0, 0.0, -3.561], [2.518, 3.777, -2.67], [2.518, 1.259, -2.67], [0.0, 3.777, -2.67], [0.0, 1.259, -2.67], [3.777, 1.259, -1.78], [3.777, 3.777, -1.78], [1.259, 1.259, -1.78], [1.259, 3.777, -1.78], [3.777, 2.518, -0.89], [3.777, 5.036, -0.89], [1.259, 2.518, -0.89], [1.259, 5.036, -0.89], [0.0, 0.0, 0.0], [0.0, 2.518, 0.0], [2.518, 0.0, 0.0], [2.518, 2.518, 0.0], [0.0, 1.259, 0.89], [0.0, 3.777, 0.89], [2.518, 1.259, 0.89], [2.518, 3.777, 0.89], [1.259, 3.777, 1.78], [1.259, 1.259, 1.78], [3.777, 3.777, 1.78], [3.777, 1.259, 1.78], [1.259, 0.0, 2.67], [1.259, 2.518, 2.67], [3.777, 0.0, 2.67], [3.777, 2.518, 2.67], [2.518, 2.518, 3.561], [2.518, 0.0, 3.561], [5.036, 2.518, 3.561], [5.036, 0.0, 3.561], [2.519, 1.245, 4.451], [0.002, 1.246, 4.452], [0.001, 3.79, 4.452], [2.519, 3.79, 4.452], [3.778, 1.245, 5.341], [1.261, 1.244, 5.341], [3.778, 3.791, 5.342], [1.26, 3.79, 5.342], [1.261, 2.517, 6.179], [3.779, 2.518, 6.18], [1.258, 5.035, 6.286], [3.776, 5.036, 6.287], [2.52, 2.52, 7.031], [0.003, 2.52, 7.03], [2.517, 5.037, 7.211], [-0.0, 5.038, 7.211], [0.003, 1.35, 8.02], [2.519, 3.69, 8.02], [2.517, 1.35, 8.02], [0.002, 3.69, 8.02], [1.26, 1.711, 8.83], [3.778, 3.33, 8.827], [3.778, 1.71, 8.825], [1.26, 3.328, 8.826], [3.777, 3.761, 9.836], [3.778, 1.281, 9.835], [1.259, 1.287, 9.841], [1.259, 3.754, 9.837], [3.834, 2.491, 12.369], [1.316, 5.024, 12.365], [3.834, 5.012, 13.934], [1.316, 2.503, 13.934], [3.834, 2.498, 15.791], [1.316, 5.018, 15.793], [3.834, 5.014, 17.341], [1.316, 2.501, 17.34], [3.834, 2.496, 18.791], [1.316, 5.019, 18.792], [3.834, 5.014, 20.344], [1.316, 2.5, 20.343]]}}], "notes_on_the_results": {"notes": ["at hole barriers under 0.59 eV the Fermi level is inside r²SCAN's own valence band, whose holes may hold the barrier up"]}, "run_times": ["structure search with the learned potential PET-MAD (112 atoms): 631 s on 16 vCPUs (Intel Xeon).", "r²SCAN relaxation in our DFT code (112 atoms): 129 s on 16 vCPUs (AMD EPYC).", "r²SCAN single point in our DFT code (112 atoms): 163 s on 16 vCPUs (AMD EPYC)."]}